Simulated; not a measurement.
{"material": "amorphous Hf₈₂Sc₁₂Si₆ oxynitride with 30% N", "nominal_atomic_percent": {"Hf": 30.52, "N": 18.83, "O": 43.95, "Sc": 4.47, "Si": 2.23}, "how_its_cells_were_made": "The learned potential PET-MAD-S 1.6 cooled 6 melts of about 100 atoms (starting temperature 4300 to 4500 K) at 95 to 880 K/ps, with its pressure corrected to DFT's, to 45% of their starting temperature, and then to 300 K in a few ps. VASP, in r²SCAN+rVV10 without spin, then relaxed each glass's atoms and volume at 0 K. Springs kept the hot anions from pairing. So fast a quench leaves more disorder than a real glass has, and the composition may really crystallise or unmix.", "cell": "Number 2 of 6. One cell's values scatter about the glass's.", "atoms_in_the_cell": {"Hf": 30, "N": 18, "O": 43, "Sc": 4, "Si": 2}, "structure": {"method": "A learned potential's quench, last relaxed in r²SCAN+rVV10 by our DFT code.", "cubic_cell_side_angstrom": 10.662, "positions_angstrom": {"Hf": [[1.44, 7.75, 1.33], [4.59, 7.33, 10.35], [1.33, 5.02, 9.35], [1.82, 7.83, 8.36], [3.13, 3.53, 1.39], [7.1, 0.34, 5.42], [6.67, 3.98, 0.43], [4.39, 4.43, 8.6], [8.43, 5.88, 3.4], [2.87, 8.04, 4.86], [2.81, 3.92, 5.47], [2.4, 0.34, 2.32], [0.64, 0.06, 5.24], [7.37, 6.37, 8.75], [8.1, 1.01, 2.36], [1.41, 2.04, 7.88], [9.6, 6.04, 0.39], [5.51, 9.38, 7.62], [0.18, 2.95, 2.09], [6.2, 9.07, 2.93], [9.56, 3.0, 9.78], [4.79, 5.76, 3.68], [9.57, 2.76, 4.96], [7.28, 9.24, 10.55], [10.35, 10.66, 0.13], [5.17, 0.89, 0.51], [6.39, 1.66, 8.43], [0.86, 5.74, 3.8], [3.86, 0.35, 5.49], [5.45, 2.36, 3.61]], "N": [[0.01, 4.21, 0.33], [5.48, 0.25, 4.07], [3.09, 5.88, 4.88], [2.84, 3.68, 7.49], [1.84, 4.26, 2.69], [5.91, 10.59, 9.47], [9.52, 1.69, 0.98], [2.44, 10.12, 4.18], [0.64, 6.86, 10.17], [3.51, 10.22, 0.73], [10.16, 6.73, 2.21], [10.64, 1.41, 3.67], [7.58, 2.12, 4.36], [6.6, 10.51, 1.46], [10.49, 1.18, 9.04], [5.52, 0.62, 6.8], [0.1, 3.76, 8.29], [1.64, 7.54, 3.31]], "O": [[8.84, 10.01, 9.36], [9.73, 4.17, 3.41], [5.72, 3.29, 7.54], [7.25, 9.11, 6.42], [0.99, 6.19, 7.65], [3.23, 6.99, 0.99], [4.75, 7.8, 3.69], [2.75, 1.01, 9.16], [8.94, 9.69, 1.22], [3.66, 8.98, 8.97], [0.84, 9.74, 1.68], [0.76, 4.19, 5.4], [1.67, 8.41, 6.47], [6.59, 2.39, 1.81], [7.57, 2.47, 9.9], [8.11, 1.05, 7.41], [10.04, 9.86, 7.05], [5.1, 2.78, 10.09], [7.77, 7.76, 3.11], [6.71, 5.74, 4.43], [10.53, 1.68, 6.37], [9.78, 6.42, 4.98], [8.25, 7.4, 10.33], [2.16, 0.72, 6.55], [7.98, 10.11, 3.74], [8.55, 4.07, 6.21], [5.02, 3.99, 4.85], [5.63, 5.54, 10.16], [4.06, 1.79, 2.11], [8.23, 4.8, 9.72], [3.49, 2.16, 4.61], [6.2, 8.03, 9.03], [3.32, 6.41, 8.83], [2.98, 4.23, 10.23], [4.23, 9.02, 6.17], [1.71, 1.91, 1.2], [5.89, 5.73, 7.49], [7.83, 5.09, 1.64], [5.87, 8.1, 1.05], [8.81, 6.73, 7.47], [4.89, 4.4, 2.12], [1.36, 9.48, 9.76], [10.2, 9.15, 4.68]], "Sc": [[6.61, 4.47, 6.1], [9.6, 8.73, 2.89], [9.13, 8.24, 6.14], [10.16, 5.21, 6.81]], "Si": [[2.85, 10.21, 9.82], [9.41, 0.26, 8.08]]}}, "density": {"method": "The volume that VASP's r²SCAN+rVV10 gave after the learned potential's quench.", "known_error": "It was 4% from the measured density (root mean square) in 45 oxide glasses and dense films.", "g_per_cm3": 8.95}, "thermal_conductivity": {"method": "Calculated by the harmonic theory of Allen and Feldman, in r²SCAN+rVV10 without spin, by our plane-wave PAW DFT code. That relaxed the cell's atoms again at its volume, to 0.003 eV/Å, and found its force constants by perturbation theory, at 500 eV and Γ. They were interpolated to 4×4×4 wavevectors, with the long-ranged forces of the Born charges. A mode's diffusivity sums its couplings to the others by the heat flux, and we gave that sum's delta function a Gaussian's standard deviation of 1.2 meV, which is four spacings of the lower half of the modes. The modes have Bose–Einstein statistics, and the structure is frozen at every temperature. Anharmonicity, the long free paths of sound waves, any electrons' heat and a film's interfaces are left out.", "known_error": "It usually reads low, and it failed its check on films. For about 55 bulk oxide glasses at room temperature, it gave a median 0.8 of the measured value, and 0.65 to 1.1 for eight in ten. About a quarter of those were measured as diffusivities, which we multiplied by our own heat capacities. For 19 oxide and nitride films the median was 0.8 too, but that range was 0.5 to 1.6, and it predicted the changes between one laboratory's films no better than assuming none. In–Zn and In–Ga–Zn oxides read 0.45 to 0.75, and no oxide of Hf or Zr could be checked. Other temperatures are nearly unchecked, and the cold values can be much lower still, as Si₃N₄'s was at 100 K.", "at_300_k_w_per_m_k": 0.799, "along_x_y_and_z_at_300_k_w_per_m_k": [0.827, 0.764, 0.806], "by_temperature_w_per_m_k": {"100 K": 0.399, "150 K": 0.542, "200 K": 0.654, "250 K": 0.738, "300 K": 0.799, "400 K": 0.876, "500 K": 0.92, "600 K": 0.946}}, "dielectric_response": {"method": "Perturbation theory in r²SCAN+rVV10 by our DFT code, on a shifted 2×2×2 mesh, with the ions' part from the harmonic modes at Γ. One soft mode can dominate that part in a cell.", "known_error": "These weren't themselves checked against measurements. In 356 oxide cells both constants were a median 2% above those of a method in VASP, whose static constant erred by about 25% against measured oxides. That one was 1.6 to 1.8 times too high for five of nine films with much La or Zr, and only 0.4 to 0.6 of the four highest measured constants, those of Nb₂O₅, SrTa₂O₆, LaLuO₃ and a bismuth borate.", "electronic_dielectric_constant": 5.22, "static_dielectric_constant": 21.4, "mean_born_charges_e": {"Hf": 4.86, "N": -3.17, "O": -2.61, "Sc": 4.05, "Si": 3.56}}, "notes_on_the_results": {"remarks": ["2 of the 6 melts showed Bragg peaks at first, and ended amorphous only when cooled again, faster."]}, "run_times": ["r²SCAN+rVV10 relaxation, perturbation theory with a field and Allen–Feldman sums in our DFT code (97 atoms): 700 s on 16 vCPUs (AMD EPYC)."]}